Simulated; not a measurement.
{"formula": "CoNi3Si4", "space_group": "P2_1/m", "property": "dilute substitutional solute", "of": {"solute": "P"}, "method": {"name": "r²SCAN supercell, relaxed in a fixed cell and corrected for its strain", "program": "dft", "known_error": "In pure non-magnetic metals, plain r²SCAN missed 22 measured heats of solution by 0.13 eV on average and up to 0.5, 32 changes of volume by 0.6 Å³ and up to 3.8, with transition metals' the worst, and 18 bindings with a vacancy by 0.07 eV and up to 0.2, and all three heats at saturation were 0.3 to 0.7 eV too high; no compound was checked."}, "notes": ["One atom of P took the place of one of Si or Ni or Co in a supercell of 96 atoms that repeats every 10.2 Å, and the atoms were relaxed in the fixed cell. Each of eight unlike sites was calculated.", "No site between the atoms was calculated. Each relaxation kept its starting symmetry, so a lower form with less would have been missed. Zero-point motion and the entropy of vibrations are left out.", "An element's sites are numbered in the order in which the structure lists them.", "The remaining notes are on the crystal's structure and ground state.", "r²SCAN puts the magnetic metals Cr, Fe and Co too low in energy beside many of their compounds, so one that has been made can seem unstable, most of all where that element is among its competing phases."], "structure": {"cell": {"a": 5.123, "b": 3.259, "c": 11.304, "beta": 90.16}, "sites": [["Co", "2e", 0.0051, 0.25, 0.1546], ["Ni", "2e", 0.0079, 0.25, 0.654], ["Ni", "2e", 0.506, 0.25, 0.0947], ["Ni", "2e", 0.507, 0.25, 0.5963], ["Si", "2e", 0.1712, 0.25, 0.9612], ["Si", "2e", 0.1805, 0.25, 0.4609], ["Si", "2e", 0.6812, 0.25, 0.2866], ["Si", "2e", 0.691, 0.25, 0.7926]], "relaxed_in": "r²SCAN", "starting_structure": "an ordered model of a disordered alloy, made by putting other elements into a structure from the Materials Project or the Crystallography Open Database and relaxing it with the learned potential PET-OMat"}, "values": {"replaces": "Si", "site": ["Si", "2e", 0.1712, 0.25, 0.9612], "heat_of_solution_from_its_element_eV": -0.48, "chemical_potential_of_the_replaced_atom_for_that_heat_from_its_element_eV": -0.31, "heat_of_solution_at_saturation_eV": -0.02, "change_of_volume_Å3_per_solute_atom": -0.6}, "ground_state": {"method": "r²SCAN", "program": "dft", "energy_above_hull_meV_per_atom": 9, "magnetic_order": "none"}, "notes_on_the_results": {"notes": ["Its heat of solution on Si1 is −0.48 eV, counted from black P (space group Cmce; measured enthalpies usually start from red P or else from white P, which lies higher), so dissolving it gives off heat. That is for the growth of the host that favours the solute most, with a chemical potential, counted from the element at 0 K, of −0.31 eV for Si, in equilibrium with solid CoSi from the Materials Project and solid Ni₂Si from the Materials Project. It would be −0.37 eV on Si4, −0.37 eV on Si3, −0.28 eV on Si2, 2.21 eV on Ni3, 2.30 eV on Co, 2.39 eV on Ni2 and 2.52 eV on Ni1, in the growth that favours each. At saturation the heat on Si1 is −0.02 eV, with chemical potentials, counted from the elements at 0 K, of −0.47 eV for P and −0.31 eV for Si, in equilibrium with solid CoSi from the Materials Project, solid CoP₃ from the Materials Project and solid Ni₂Si from the Materials Project. With little or no cost even then, it may dissolve far beyond the dilute limit, or form a compound that isn't listed.", "Relaxing moves the nearest atoms: 3 Co by 0.08 Å inwards on average; 3 Ni by 0.03 Å inwards on average; 2 Si by 0.03 Å outwards on average. By the cell's stress and the host's bulk modulus, each atom of P would shrink the crystal by 0.6 Å³, or 5% of a mean atom's volume. No moment was put on the solute."]}, "run_times": {"this_property": ["Choice of a supercell: 2 s on 16 vCPUs (Intel Xeon).", "r²SCAN single point, 19 runs: from 29 s (16 atoms, 864 k-points) to 8.3 min (96 atoms, 144 k-points) on 16 vCPUs (AMD EPYC), summing to 95 min.", "r²SCAN relaxation in a fixed cell, 16 runs (96 atoms, 3×3×3 k-mesh): from 1.7 min (4 steps) to 4.2 min (9 steps) on 16 vCPUs (AMD EPYC), summing to 48 min.", "Together these used 38 vCPU-hours.", "Its runs, timed or not, include those on the perfect crystal, but not any shared ones behind its elements' energies and its competing phases."]}}